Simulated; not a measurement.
{"formula": "Nb3Ru4Sn", "space_group": "Pmma", "property": "Bader charges", "method": {"name": "r²SCAN, with Bader's analysis of the density", "program": "our DFT code", "known_error": "In our tests on over 100 crystals, our DFT code's and VASP's mean charges of an element differed by 0.01 e in the median, and by about 0.3 e at most, in perchlorates, where our DFT code's match a calculation with all the electrons."}, "notes": ["A Bader charge is not an oxidation state: in a salt it's usually smaller, and in an alloy it also counts how the atoms share the space.", "Our own script averages the atoms' charges, and gives any maximum of the density on a bond between two like atoms of a non-metal or metalloid to those atoms.", "Electrons between the atoms, as in an electride, count as an atom's unless the density has a maximum there.", "The values leave out spin–orbit coupling."], "caution": "The crystal's structure or ground state is in some doubt; see the notes after the results.", "structure": {"cell": {"a": 9.035, "b": 6.149, "c": 4.586}, "sites": [["Nb", "2a", 0, 0, 0], ["Nb", "2e", 0.25, 0, 0.4571], ["Nb", "2f", 0.25, 0.5, 0.4577], ["Ru", "4h", 0, 0.2447, 0.5], ["Ru", "4k", 0.25, 0.2496, 0.9393], ["Sn", "2b", 0, 0.5, 0]], "relaxed_in": "r²SCAN", "starting_structure": "a calculated one from the Alexandria database"}, "values": {"mean_charges_e": {"Nb": 1.18, "Ru": -0.97, "Sn": 0.33}, "mean_basin_volumes_Å3": {"Nb": 13.2, "Ru": 17.9, "Sn": 16.1}}, "ground_state": {"method": "r²SCAN", "program": "our DFT code", "energy_above_hull_meV_per_atom": 81, "magnetic_order": "ferromagnetic", "kind_of_order_is_decided_in_this_method": false}, "notes_on_the_results": {"notes": ["The remaining notes are on the crystal's structure and ground state.", "Started from a learned potential's guess instead, DFT relaxes the crystal into another form, with space group P4/mmm and 15.88 Å³ per atom, which is 18 meV per atom lower, and which the energy above the hull doesn't count.", "The magnetic order is undecided, since the lowest states are too close to rank with confidence. DFT often gives a metal weak moments that the real one lacks, so this one's may not be real."]}, "run_times": {"this_property": ["Our DFT code, r²SCAN single point with Bader charges (16 atoms, 336 k-points, spin-polarised): 39 s on 16 vCPUs (AMD EPYC)."]}}